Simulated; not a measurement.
{"formula": "BaSrVS4", "space_group": "P2_1/m", "property": "band gap", "method": {"name": "HSE06, without phonons or spin–orbit coupling", "program": "dft", "known_error": "In our tests on 44 magnetic insulators of 3d metals, HSE06 missed the measured gap, mostly an edge of absorption, by 0.7 eV on average, and was usually too wide."}, "notes": ["HSE06 can open a false gap in a magnetic chalcogenide, pnictide or intermetallic compound of V, Cr, Fe, Co or Ni that is really a metal, or make a real gap far too wide: in one of our tests three times the measured one.", "Coordinates of k are in the reciprocal axes of the conventional cell.", "The remaining notes are on the crystal's structure and ground state.", "r²SCAN+rVV10 can choose the wrong magnetic order, or give one to a crystal that really has none."], "caution": "The crystal's structure or ground state is in some doubt; see the notes after the results.", "structure": {"cell": {"a": 6.709, "b": 6.574, "c": 8.678, "beta": 108.63}, "sites": [["Ba", "2e", 0.213, 0.25, 0.4254], ["Sr", "2e", 0.2781, 0.25, 0.9527], ["V", "2e", 0.7135, 0.25, 0.8028], ["S", "2e", 0.8899, 0.25, 0.0634], ["S", "2e", 0.9149, 0.25, 0.6432], ["S", "4f", 0.5073, 0.0054, 0.2546]], "relaxed_in": "r²SCAN+rVV10", "starting_structure": "a calculated one from the Alexandria database"}, "values": {"band_gap_eV": 1.44, "gap_type": "direct", "valence_top_at": "Γ", "conduction_bottom_at": "Γ", "least_direct_gap_eV": 1.44}, "ground_state": {"method": "r²SCAN+rVV10", "program": "dft", "energy_above_hull_meV_per_atom": 41, "band_gap_eV": 0.14, "magnetic_order": "ferromagnetic", "kind_of_order_is_decided_in_this_method": false}, "notes_on_the_results": {"notes": ["Both edges belong to the majority spin.", "The valence bands are as high at a point near k = (0.33, 0, 0), to within 0.01 eV.", "The remaining notes are on the crystal's structure and ground state.", "The magnetic order is undecided, since an order that lay near or below parallel spins in rougher runs has no final run on this structure.", "A distortion to a lower symmetry strains the crystal by up to 0.5% and shifts atoms by up to 0.03 Å, which is averaged out in the structure that is given.", "Calculated moments can open a gap as narrow as this crystal's in one that is really a metal, as r²SCAN's do in TaSe₂, though a real gap may also be wider."]}, "run_times": {"this_property": ["HSE06 single point with band energies (14 atoms, 24 k-points, bands at 9 k-points, spin-polarised): 89 s on 16 vCPUs (AMD EPYC)."]}}